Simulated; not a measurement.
{"formula": "C6H6Cl2CuN4", "space_group": "P2_1", "property": "magnetic ground state among collinear orders", "method": {"name": "r²SCAN+rVV10", "program": "dft", "known_error": "On insulators without a U in our tests, it told rightly whether a magnet has a net moment or is an antiferromagnet in 124 of 135, missed measured ordered moments by 0.4 μB on average, and gave an order to 9 of 22 that really have none. Its competing phases and elements may have used any of our builds. Put on one zero, their energies agreed within 0.13 meV per atom in nine of ten, but about one magnetic run in fifty ended in another state."}, "notes": ["The moments are spins alone, and a site's is that within a sphere whose radius is about 0.4 of its atom's shortest bond.", "A label such as N1 counts that element's sites, in the structure's order.", "r²SCAN binds monovalent Cu in halides too weakly against divalent Cu and the metal, by 0.3 to 0.5 eV for each Cu atom in our tests against measurement. So it makes the real CuCl, CuBr and CuI unstable, and halides with less Cu too stable.", "Without a U, the gap in r²SCAN+rVV10 of a compound with moments on an open d shell can be several times too narrow."], "caution": "Some of these results are doubtful; see the notes after them.", "values": {"magnetic_order": "antiferromagnetic", "kind_of_order_is_decided_in_this_method": true, "net_moment_μB_per_formula_unit": 0.0, "site_moments_μB": {"Cu": [0.62, -0.62], "N1": [0.05, -0.05], "N4": [0.05, -0.05], "Cl1": [0.08, -0.08], "Cl2": [0.08, -0.08]}, "list_of_orders": [{"order": "the ground state's order (spins opposed in none of the Cu–Cu pairs at 3.74 Å, all at 7.61 Å and all at 7.76 Å)", "energy_meV_per_magnetic_atom": -1.4}, {"order": "spins opposed in none of the Cu–Cu pairs at 3.74 Å, all at 7.61 Å and half at 7.76 Å", "energy_meV_per_magnetic_atom": -1.3}, {"order": "spins opposed in none of the Cu–Cu pairs at 3.74 Å, all at 7.61 Å and none at 7.76 Å", "energy_meV_per_magnetic_atom": -1.2}, {"order": "spins opposed in all of the Cu–Cu pairs at 3.74 Å, none at 7.61 Å and all at 7.76 Å", "energy_meV_per_magnetic_atom": -1.2}, {"order": "parallel spins", "energy_meV_per_magnetic_atom": 0}]}, "structure": {"cell": {"a": 3.744, "b": 14.715, "c": 7.607, "beta": 93.14}, "sites": [["Cu", "2a", 0.1393, 0.0017, 0.3571], ["C", "2a", -0.0119, 0.1515, 0.6415], ["C", "2a", 0.0667, 0.157, 0.8194], ["C", "2a", 0.2817, 0.3129, 0.3225], ["C", "2a", 0.2809, 0.0297, 0.7197], ["C", "2a", 0.3993, 0.3369, 0.4903], ["C", "2a", 0.4469, 0.9448, 0.6842], ["N", "2a", 0.1236, 0.0721, 0.5809], ["N", "2a", 0.2478, 0.079, 0.8662], ["N", "2a", 0.3824, 0.382, 0.2144], ["N", "2a", 0.4337, 0.9191, 0.5157], ["H", "2a", 0.0048, 0.2082, 0.914], ["H", "2a", 0.1593, 0.6978, 0.4448], ["H", "2a", 0.1368, 0.2541, 0.2726], ["H", "2a", 0.323, 0.3869, 0.0817], ["H", "2a", 0.3524, 0.0638, 0.9896], ["H", "2a", 0.3697, 0.3025, 0.6134], ["Cl", "2a", 0.1283, 0.8992, 0.1354], ["Cl", "2a", 0.2829, 0.5964, 0.7706]], "relaxed_in": "r²SCAN+rVV10", "starting_structure": "a measured one from the Crystallography Open Database"}, "ground_state": {"method": "r²SCAN+rVV10", "program": "dft", "energy_above_hull_meV_per_atom": 180}, "notes_on_the_results": {"notes": ["By their coarse meshes of k-points, the list's energies can be several meV off.", "Spins are parallel out to 7.49 Å, and opposed in all of the Cu–Cu pairs at 7.61 Å and in all at 7.76 Å. The spins form (001) layers 2.2 to 5.4 Å apart, two up and two down.", "This is the lowest state found from 14 collinear starts. The list's distances and energies, per Cu, are from rougher runs with fewer k-points, on the structure relaxed from parallel spins. With the full k-points, and relaxed only where that promised a gain, this state lies 1.4 meV per Cu below parallel spins. Relaxing this order promised next to no gain, so its structure is the one to which the parallel start relaxed. The list leaves out further states, from −1.1 up."]}}